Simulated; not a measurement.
{"material": "amorphous Sn₅₈In₄₂ oxide", "nominal_atomic_percent": {"In": 15.05, "O": 64.16, "Sn": 20.79}, "how_its_cells_were_made": "The learned potential PET-MAD-S 1.6 cooled 6 melts of about 101 atoms (starting temperature 3300 to 4000 K) at 73 to 250 K/ps, with its pressure corrected to DFT's, to 45% of their starting temperature, and then to 300 K in a few ps. VASP, in r²SCAN+rVV10 without spin, then relaxed each glass's atoms and volume at 0 K. Springs kept the hot anions from pairing. So fast a quench leaves more disorder than a real glass has, and the composition may really crystallise or unmix.", "cell": "Number 4 of 6. One cell's values scatter about the glass's.", "atoms_in_the_cell": {"In": 14, "O": 63, "Sn": 21}, "structure": {"method": "A learned potential's quench, last relaxed in r²SCAN+rVV10 by our DFT code.", "cubic_cell_side_angstrom": 10.796, "positions_angstrom": {"In": [[3.87, 2.92, 10.39], [2.21, 1.67, 2.93], [10.5, 6.13, 1.0], [3.63, 10.38, 0.87], [2.95, 6.25, 1.19], [4.1, 1.98, 5.59], [9.3, 1.87, 8.15], [9.44, 4.97, 5.23], [0.17, 10.01, 1.24], [0.18, 5.51, 8.88], [6.64, 9.63, 3.18], [1.87, 0.66, 9.01], [7.75, 4.41, 0.09], [5.41, 6.93, 9.85]], "O": [[0.86, 7.6, 8.07], [0.65, 4.18, 5.16], [3.83, 7.99, 0.04], [2.25, 6.38, 5.73], [2.93, 0.5, 4.62], [8.81, 8.98, 8.04], [4.62, 0.47, 6.94], [8.82, 3.27, 3.98], [5.56, 2.78, 9.09], [5.48, 2.03, 3.97], [6.5, 2.93, 1.1], [7.66, 0.52, 8.01], [3.79, 7.5, 8.13], [8.17, 1.06, 5.21], [3.98, 4.45, 1.01], [7.03, 9.23, 5.24], [9.99, 10.2, 3.19], [2.47, 9.73, 7.96], [10.4, 4.34, 10.59], [1.14, 1.21, 1.22], [7.54, 5.14, 8.91], [10.37, 3.56, 7.69], [3.3, 3.71, 6.42], [10.68, 1.08, 9.49], [7.96, 8.2, 2.37], [8.69, 5.37, 1.74], [10.23, 0.3, 6.75], [2.9, 7.0, 3.15], [8.42, 2.54, 10.0], [9.65, 6.73, 9.86], [10.74, 7.99, 1.87], [0.46, 1.53, 4.22], [7.82, 4.19, 6.31], [7.26, 7.83, 9.95], [5.26, 5.51, 6.08], [9.74, 8.72, 5.48], [2.15, 9.93, 2.39], [4.74, 5.19, 8.75], [4.7, 9.72, 2.58], [1.67, 9.78, 10.49], [6.21, 5.88, 0.74], [0.02, 6.62, 4.33], [1.93, 4.95, 8.09], [8.09, 6.49, 4.43], [5.7, 7.37, 3.5], [1.85, 1.48, 6.97], [1.92, 2.72, 9.74], [7.54, 0.64, 2.63], [1.6, 9.07, 5.21], [6.73, 7.24, 7.29], [5.71, 9.57, 8.57], [8.98, 10.4, 0.24], [5.91, 2.65, 6.53], [4.4, 8.47, 5.43], [6.46, 0.22, 10.51], [3.88, 1.76, 1.57], [1.26, 5.12, 2.08], [3.88, 0.7, 9.84], [9.51, 2.09, 1.6], [1.54, 6.57, 10.47], [3.1, 3.58, 3.62], [9.81, 6.24, 6.98], [6.26, 4.52, 3.47]], "Sn": [[2.21, 8.18, 9.41], [7.05, 2.95, 4.86], [7.06, 6.24, 2.53], [6.31, 7.19, 5.38], [9.61, 8.17, 3.52], [0.51, 7.53, 6.15], [7.79, 1.35, 0.76], [7.75, 9.7, 9.62], [1.38, 3.42, 6.89], [0.13, 2.49, 0.1], [1.86, 5.32, 3.97], [4.96, 3.34, 2.46], [3.22, 8.93, 3.78], [9.35, 1.33, 3.51], [6.23, 4.29, 7.64], [8.47, 10.13, 6.35], [5.63, 0.85, 8.66], [8.38, 6.97, 8.36], [3.55, 5.69, 7.13], [4.27, 9.3, 7.21], [1.09, 0.19, 5.59]]}}, "density": {"method": "The volume that VASP's r²SCAN+rVV10 gave after the learned potential's quench.", "known_error": "It was 4% from the measured density (root mean square) in 45 oxide glasses and dense films.", "g_per_cm3": 6.74}, "thermal_conductivity": {"method": "Calculated by the harmonic theory of Allen and Feldman, in r²SCAN+rVV10 without spin, by our plane-wave PAW DFT code. That relaxed the cell's atoms again at its volume, to 0.003 eV/Å, and found its force constants by perturbation theory, at 500 eV and Γ. They were interpolated to 4×4×4 wavevectors, with the long-ranged forces of the Born charges. A mode's diffusivity sums its couplings to the others by the heat flux, and we gave that sum's delta function a Gaussian's standard deviation of 1.1 meV, which is four spacings of the lower half of the modes. The modes have Bose–Einstein statistics, and the structure is frozen at every temperature. Anharmonicity, the long free paths of sound waves, any electrons' heat and a film's interfaces are left out.", "known_error": "It usually reads low, and it failed its check on films. For about 55 bulk oxide glasses at room temperature, it gave a median 0.8 of the measured value, and 0.65 to 1.1 for eight in ten. About a quarter of those were measured as diffusivities, which we multiplied by our own heat capacities. For 19 oxide and nitride films the median was 0.8 too, but that range was 0.5 to 1.6, and it predicted the changes between one laboratory's films no better than assuming none. In–Zn and In–Ga–Zn oxides read 0.45 to 0.75, and no oxide of Hf or Zr could be checked. Other temperatures are nearly unchecked, and the cold values can be much lower still, as Si₃N₄'s was at 100 K.", "at_300_k_w_per_m_k": 0.788, "along_x_y_and_z_at_300_k_w_per_m_k": [0.774, 0.795, 0.795], "by_temperature_w_per_m_k": {"100 K": 0.428, "150 K": 0.569, "200 K": 0.669, "250 K": 0.739, "300 K": 0.788, "400 K": 0.848, "500 K": 0.881, "600 K": 0.9}}, "dielectric_response": {"method": "Perturbation theory in r²SCAN+rVV10 by our DFT code, on a shifted 2×2×2 mesh, with the ions' part from the harmonic modes at Γ. One soft mode can dominate that part in a cell.", "known_error": "These weren't themselves checked against measurements. In 356 oxide cells both constants were a median 2% above those of a method in VASP, whose static constant erred by about 25% against measured oxides. That one was 1.6 to 1.8 times too high for five of nine films with much La or Zr, and only 0.4 to 0.6 of the four highest measured constants, those of Nb₂O₅, SrTa₂O₆, LaLuO₃ and a bismuth borate.", "electronic_dielectric_constant": 4.39, "static_dielectric_constant": 15.7, "mean_born_charges_e": {"In": 3.38, "O": -2.1, "Sn": 4.05}}, "notes_on_the_results": {"remarks": ["2 of the 6 melts showed Bragg peaks at first, and ended amorphous only when cooled again, faster."]}, "run_times": ["r²SCAN+rVV10 relaxation, perturbation theory with a field and Allen–Feldman sums in our DFT code (98 atoms): 541 s on 16 vCPUs (AMD EPYC)."]}